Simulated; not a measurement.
{"series": "Ions by the loss of S from MS2, in the gas", "what_changes": "the central atom, M", "about": "These values are gathered from the members' own records, and the series may have further members that aren't given here. A pair of members is compared in the methods that have both. The methods disagree on it if two put it in opposite orders, each by more than any stated margin, and it's otherwise too close to tell if one is within that margin. Signs are counted likewise. A percentage is null where the mean size is within the margin. Agreement between methods doesn't show that they're right.", "quantities": [{"quantity": "the threshold at 0 K of dissociative attachment, with the electron on what is lost, in eV", "methods_and_checks": ["A threshold is the least energy that an electron has to bring for the parts at rest, with no barrier or resonance calculated, and a negative one means that the step gives out energy. Single points in PySCF, in a triple-zeta basis with diffuse functions (quadruple zeta for CCSD(T)), on ωB97X-D3(BJ) structures, with a shared spin–orbit shift and, unless the value is vertical, zero-point energy. A member may never have been made. Each ion has the lowest form that any start reached. Other isomers weren't searched for, and may lie lower. Thresholds of attachment aren't checked against measurements."], "members": [{"member": "e⁻ + ZrS2 → ZrS + S⁻", "note": "The methods disagree on the spin of ZrS: the triplet is lower in PBE0-D3(BJ) and r²SCAN-D4, by up to 0.12 eV. The relaxed ZrS is taken as the singlet in every method. In ωB97M-V, ZrS is a mixture of spins (⟨S²⟩ is 0.57, against 0.00 for a pure singlet), and no energy is corrected for that.", "ωB97M-V": 2.89, "PBE0-D3(BJ)": 3.05, "r²SCAN-D4": 3.07, "B2GP-PLYP-D3(BJ)": 3.18, "CCSD(T)": 3.05}, {"member": "e⁻ + HfS2 → HfS + S⁻", "ωB97M-V": 2.32, "PBE0-D3(BJ)": 2.66, "r²SCAN-D4": 2.98, "B2GP-PLYP-D3(BJ)": 2.59, "CCSD(T)": 2.38}, {"member": "e⁻ + VS2 → VS + S⁻", "note": "ωB97M-V is 0.63 eV from CCSD(T) for this value, so the main value is unsure. CCSD(T) is unsure, since its triples move it by 0.91 eV for this value. Its own record has more doubts.", "ωB97M-V": 1.68, "PBE0-D3(BJ)": 1.76, "r²SCAN-D4": 2.16, "B2GP-PLYP-D3(BJ)": 2.2, "CCSD(T)": 2.31}, {"member": "e⁻ + NbS2 → NbS + S⁻", "ωB97M-V": 2.75, "PBE0-D3(BJ)": 2.8, "r²SCAN-D4": 2.93, "B2GP-PLYP-D3(BJ)": 3.2, "CCSD(T)": 3.05}, {"member": "e⁻ + TaS2 → TaS + S⁻", "note": "The methods disagree on the spin of TaS: the quartet is lower in PBE0-D3(BJ) and r²SCAN-D4, by up to 0.15 eV. The relaxed TaS is taken as the doublet in every method.", "ωB97M-V": 2.94, "PBE0-D3(BJ)": 3.37, "r²SCAN-D4": 3.59, "B2GP-PLYP-D3(BJ)": 3.39, "CCSD(T)": 3.12}, {"member": "e⁻ + CrS2 → CrS + S⁻", "note": "ωB97M-V is 0.42 eV from CCSD(T) for this value, so the main value is unsure. In ωB97M-V, CrS2 is a mixture of spins (⟨S²⟩ is 2.83, against 2.00 for a pure triplet), and no energy is corrected for that. Its own record has more doubts.", "ωB97M-V": 0.93, "PBE0-D3(BJ)": 1.14, "r²SCAN-D4": 1.63, "B2GP-PLYP-D3(BJ)": 0.71, "CCSD(T)": 1.34}, {"member": "e⁻ + MoS2 → MoS + S⁻", "note": "CCSD(T) is unsure, since its triples move it by 0.66 eV for this value. In the reference determinant of B2GP-PLYP-D3(BJ), MoS2 is a mixture of spins (⟨S²⟩ is 2.17, against 2.00 for a pure triplet), which makes B2GP-PLYP-D3(BJ) less sure.", "ωB97M-V": 2.36, "PBE0-D3(BJ)": 2.45, "r²SCAN-D4": 2.63, "B2GP-PLYP-D3(BJ)": 3.0, "CCSD(T)": 2.69}, {"member": "e⁻ + WS2 → WS + S⁻", "note": "The methods disagree on the spin of WS: the quintet is lower in PBE0-D3(BJ) and r²SCAN-D4, by up to 0.31 eV. The relaxed WS is taken as the triplet in every method. The methods disagree on the spin of WS: the singlet is lower in r²SCAN-D4, by up to 0.03 eV. The relaxed WS is taken as the triplet in every method. Its own record has more doubts.", "ωB97M-V": 2.87, "PBE0-D3(BJ)": 3.31, "r²SCAN-D4": 3.63, "B2GP-PLYP-D3(BJ)": 3.35, "CCSD(T)": 3.02}, {"member": "e⁻ + MnS2 → MnS + S⁻", "note": "In ωB97M-V, MnS2 is a mixture of spins (⟨S²⟩ is 5.44, against 3.75 for a pure quartet), and no energy is corrected for that.", "ωB97M-V": 0.89, "PBE0-D3(BJ)": 0.87, "r²SCAN-D4": 0.98, "B2GP-PLYP-D3(BJ)": 0.86, "CCSD(T)": 0.79}, {"member": "e⁻ + ReS2 → ReS + S⁻", "note": "The quartet of ReS lies too close to its sextet to be sure of its spin.", "ωB97M-V": 2.87, "PBE0-D3(BJ)": 2.96, "r²SCAN-D4": 3.15, "B2GP-PLYP-D3(BJ)": 3.3, "CCSD(T)": 3.05}, {"member": "e⁻ + FeS2 → FeS + S⁻", "note": "The methods disagree on the spin of FeS2: in CCSD(T) the quintet, at the anion's structure, is 0.09 eV below the relaxed triplet that is given, in electronic energy. The methods disagree on the spin of FeS2: the quintet is lower in PBE0-D3(BJ) and r²SCAN-D4, by up to 0.22 eV. The relaxed FeS2 is taken as the triplet in every method. In ωB97M-V, FeS2 is a mixture of spins (⟨S²⟩ is 3.70, against 2.00 for a pure triplet), and no energy is corrected for that.", "ωB97M-V": 0.81, "PBE0-D3(BJ)": 0.8, "r²SCAN-D4": 0.86, "B2GP-PLYP-D3(BJ)": 0.81}, {"member": "e⁻ + RuS2 → RuS + S⁻", "note": "ωB97M-V is 0.55 eV from CCSD(T) for this value, so the main value is unsure. CCSD(T) is unsure, since its triples move it by 0.78 eV for this value. Its own record has more doubts.", "ωB97M-V": 1.27, "PBE0-D3(BJ)": 1.47, "r²SCAN-D4": 1.87, "B2GP-PLYP-D3(BJ)": 1.95, "CCSD(T)": 1.82}, {"member": "e⁻ + OsS2 → OsS + S⁻", "note": "ωB97M-V is 0.37 eV from CCSD(T) for this value, so the main value is unsure.", "ωB97M-V": 2.5, "PBE0-D3(BJ)": 2.85, "r²SCAN-D4": 3.34, "B2GP-PLYP-D3(BJ)": 3.17, "CCSD(T)": 2.87}, {"member": "e⁻ + CoS2 → CoS + S⁻", "note": "The methods disagree on the spin of CoS2: the doublet is lower in ωB97M-V, by up to 0.06 eV. The relaxed CoS2 is taken as the sextet in every method. The methods disagree on the spin of CoS2: the quartet is lower in r²SCAN-D4, by up to 0.08 eV. The relaxed CoS2 is taken as the sextet in every method.", "ωB97M-V": 0.44, "PBE0-D3(BJ)": 0.64, "r²SCAN-D4": 0.73, "B2GP-PLYP-D3(BJ)": 0.55, "CCSD(T)": 0.43}, {"member": "e⁻ + RhS2 → RhS + S⁻", "note": "ωB97M-V is 0.49 eV from CCSD(T) for this value, so the main value is unsure. The doublet of RhS2 lies too close to its quartet to be sure of its spin. Its own record has more doubts.", "PBE0-D3(BJ)": 1.16, "r²SCAN-D4": 1.64, "B2GP-PLYP-D3(BJ)": 1.39, "CCSD(T)": 1.23}, {"member": "e⁻ + IrS2 → IrS + S⁻", "note": "In ωB97M-V, IrS2 is a mixture of spins (⟨S²⟩ is 1.13, against 0.75 for a pure doublet), and no energy is corrected for that.", "ωB97M-V": 1.71, "PBE0-D3(BJ)": 2.02, "r²SCAN-D4": 2.3, "B2GP-PLYP-D3(BJ)": 2.15, "CCSD(T)": 2.06}, {"member": "e⁻ + PtS2 → PtS + S⁻", "note": "In ωB97M-V, PtS2 is a mixture of spins (⟨S²⟩ is 0.90, against 0.00 for a pure singlet), and no energy is corrected for that.", "ωB97M-V": 1.12, "PBE0-D3(BJ)": 1.39, "r²SCAN-D4": 1.69, "B2GP-PLYP-D3(BJ)": 1.29, "CCSD(T)": 1.44}, {"member": "e⁻ + CS2 → CS + S⁻", "ωB97M-V": 2.46, "PBE0-D3(BJ)": 2.86, "r²SCAN-D4": 2.95, "B2GP-PLYP-D3(BJ)": 2.68, "CCSD(T)": 2.42}, {"member": "e⁻ + SiS2 → SiS + S⁻", "ωB97M-V": 1.27, "PBE0-D3(BJ)": 1.49, "r²SCAN-D4": 1.58, "B2GP-PLYP-D3(BJ)": 1.41, "CCSD(T)": 1.31}, {"member": "e⁻ + GeS2 → GeS + S⁻", "ωB97M-V": 0.51, "PBE0-D3(BJ)": 0.73, "r²SCAN-D4": 0.76, "B2GP-PLYP-D3(BJ)": 0.67, "CCSD(T)": 0.59}, {"member": "e⁻ + SnS2 → SnS + S⁻", "ωB97M-V": 0.22, "PBE0-D3(BJ)": 0.38, "r²SCAN-D4": 0.38, "B2GP-PLYP-D3(BJ)": 0.29, "CCSD(T)": 0.26}, {"member": "e⁻ + PbS2 → PbS + S⁻", "ωB97M-V": -0.31, "PBE0-D3(BJ)": -0.2, "r²SCAN-D4": -0.21, "B2GP-PLYP-D3(BJ)": -0.29, "CCSD(T)": -0.33}, {"member": "e⁻ + PS2 → PS + S⁻", "ωB97M-V": 1.01, "PBE0-D3(BJ)": 1.28, "r²SCAN-D4": 1.39, "B2GP-PLYP-D3(BJ)": 1.15, "CCSD(T)": 1.05}, {"member": "e⁻ + AsS2 → AsS + S⁻", "ωB97M-V": 0.39, "PBE0-D3(BJ)": 0.69, "r²SCAN-D4": 0.79, "B2GP-PLYP-D3(BJ)": 0.59, "CCSD(T)": 0.5}, {"member": "e⁻ + SbS2 → SbS + S⁻", "ωB97M-V": 0.21, "PBE0-D3(BJ)": 0.5, "r²SCAN-D4": 0.58, "B2GP-PLYP-D3(BJ)": 0.42, "CCSD(T)": 0.33}, {"member": "e⁻ + SeS2 → SeS + S⁻", "note": "In ωB97M-V, SeS2 is a mixture of spins (⟨S²⟩ is 0.23, against 0.00 for a pure singlet), and no energy is corrected for that.", "ωB97M-V": 0.16, "PBE0-D3(BJ)": 0.34, "r²SCAN-D4": 0.39, "B2GP-PLYP-D3(BJ)": 0.06, "CCSD(T)": 0.3}, {"member": "e⁻ + TeS2 → TeS + S⁻", "note": "In the reference determinant of CCSD(T), TeS2 is a mixture of spins (⟨S²⟩ is 0.41, against 0.00 for a pure singlet), which makes CCSD(T) less sure.", "ωB97M-V": 0.31, "PBE0-D3(BJ)": 0.49, "r²SCAN-D4": 0.53, "B2GP-PLYP-D3(BJ)": 0.54, "CCSD(T)": 0.49}]}, {"quantity": "the threshold at 0 K of dissociative ionisation, in eV", "methods_and_checks": ["A threshold is the least energy that an electron has to bring for the parts at rest, with no barrier or resonance calculated, and a negative one means that the step gives out energy. Single points in PySCF, in a triple-zeta basis with diffuse functions (quadruple zeta for CCSD(T)), on ωB97X-D3(BJ) structures, with a shared spin–orbit shift and, unless the value is vertical, zero-point energy. A member may never have been made. Each ion has the lowest form that any start reached. Other isomers weren't searched for, and may lie lower. The check that follows covers only the members that are marked as within it. On 16 measured thresholds of dissociative ionisation (of halomethanes, three hydrides and three carbonyls), ωB97M-V is off by a mean of 0.25 eV (2.1%), which passes the limit of 3% that was set beforehand, as do its trends."], "members": [{"member": "e⁻ + ZrS2 → ZrS⁺ + S + 2 e⁻", "ωB97M-V": 11.84, "PBE0-D3(BJ)": 11.96, "r²SCAN-D4": 12.11, "B2GP-PLYP-D3(BJ)": 12.02, "CCSD(T)": 12.02}, {"member": "e⁻ + HfS2 → HfS⁺ + S + 2 e⁻", "ωB97M-V": 12.17, "PBE0-D3(BJ)": 12.18, "r²SCAN-D4": 12.43, "B2GP-PLYP-D3(BJ)": 12.1, "CCSD(T)": 12.04}, {"member": "e⁻ + VS2 → VS⁺ + S + 2 e⁻", "note": "ωB97M-V is 0.53 eV from CCSD(T) for this value, so the main value is unsure. CCSD(T) is unsure, since its triples move it by 0.91 eV for this value. Its own record has more doubts.", "ωB97M-V": 11.36, "PBE0-D3(BJ)": 11.52, "r²SCAN-D4": 12.09, "B2GP-PLYP-D3(BJ)": 11.76, "CCSD(T)": 11.89}, {"member": "e⁻ + NbS2 → NbS⁺ + S + 2 e⁻", "note": "ωB97M-V is 0.36 eV from CCSD(T) for this value, so the main value is unsure. In the reference determinant of B2GP-PLYP-D3(BJ), NbS⁺ is a mixture of spins (⟨S²⟩ is 2.17, against 2.00 for a pure triplet), which makes B2GP-PLYP-D3(BJ) less sure.", "ωB97M-V": 12.01, "PBE0-D3(BJ)": 12.24, "r²SCAN-D4": 12.64, "B2GP-PLYP-D3(BJ)": 12.43, "CCSD(T)": 12.37}, {"member": "e⁻ + TaS2 → TaS⁺ + S + 2 e⁻", "note": "The singlet of TaS⁺ lies too close to its triplet to be sure of its spin.", "ωB97M-V": 12.69, "PBE0-D3(BJ)": 12.78, "r²SCAN-D4": 12.9, "B2GP-PLYP-D3(BJ)": 12.86, "CCSD(T)": 12.72}, {"member": "e⁻ + CrS2 → CrS⁺ + S + 2 e⁻", "note": "CCSD(T) is unsure, since its triples move it by 0.67 eV for this value. In ωB97M-V, CrS2 is a mixture of spins (⟨S²⟩ is 2.83, against 2.00 for a pure triplet), and no energy is corrected for that. Its own record has more doubts.", "ωB97M-V": 10.71, "PBE0-D3(BJ)": 10.92, "r²SCAN-D4": 11.49, "B2GP-PLYP-D3(BJ)": 10.31, "CCSD(T)": 10.97}, {"member": "e⁻ + MoS2 → MoS⁺ + S + 2 e⁻", "note": "CCSD(T) is unsure, since its triples move it by 0.70 eV for this value. In the reference determinant of B2GP-PLYP-D3(BJ), MoS2 is a mixture of spins (⟨S²⟩ is 2.17, against 2.00 for a pure triplet), which makes B2GP-PLYP-D3(BJ) less sure. Its own record has more doubts.", "ωB97M-V": 11.83, "PBE0-D3(BJ)": 11.96, "r²SCAN-D4": 12.22, "B2GP-PLYP-D3(BJ)": 12.32, "CCSD(T)": 11.98}, {"member": "e⁻ + WS2 → WS⁺ + S + 2 e⁻", "note": "The singlet of WS2 lies too close to its triplet to be sure of its spin. In the reference determinant of B2GP-PLYP-D3(BJ), WS⁺ is a mixture of spins (⟨S²⟩ is 4.07, against 3.75 for a pure quartet), which makes B2GP-PLYP-D3(BJ) less sure.", "ωB97M-V": 12.63, "PBE0-D3(BJ)": 12.68, "r²SCAN-D4": 12.91, "B2GP-PLYP-D3(BJ)": 12.88, "CCSD(T)": 12.6}, {"member": "e⁻ + MnS2 → MnS⁺ + S + 2 e⁻", "note": "In ωB97M-V, MnS2 is a mixture of spins (⟨S²⟩ is 5.44, against 3.75 for a pure quartet), and no energy is corrected for that. In ωB97M-V, MnS⁺ is a mixture of spins (⟨S²⟩ is 6.86, against 6.00 for a pure quintet), and no energy is corrected for that.", "ωB97M-V": 10.95, "PBE0-D3(BJ)": 10.99, "r²SCAN-D4": 11.36, "B2GP-PLYP-D3(BJ)": 10.8, "CCSD(T)": 10.89}, {"member": "e⁻ + ReS2 → ReS⁺ + S + 2 e⁻", "note": "CCSD(T) is unsure, since its triples move it by 0.64 eV for this value. In the reference determinant of B2GP-PLYP-D3(BJ), ReS⁺ is a mixture of spins (⟨S²⟩ is 6.52, against 6.00 for a pure quintet), which makes B2GP-PLYP-D3(BJ) less sure.", "ωB97M-V": 12.97, "PBE0-D3(BJ)": 13.05, "r²SCAN-D4": 13.34, "B2GP-PLYP-D3(BJ)": 13.4, "CCSD(T)": 13.01}, {"member": "e⁻ + FeS2 → FeS⁺ + S + 2 e⁻", "note": "The methods disagree on the spin of FeS2: in CCSD(T) the quintet, at the anion's structure, is 0.09 eV below the relaxed triplet that is given, in electronic energy. The methods disagree on the spin of FeS2: the quintet is lower in PBE0-D3(BJ) and r²SCAN-D4, by up to 0.22 eV. The relaxed FeS2 is taken as the triplet in every method. ωB97M-V is 0.36 eV from CCSD(T) for this value, so the main value is unsure. Its own record has more doubts.", "ωB97M-V": 11.1, "PBE0-D3(BJ)": 10.96, "r²SCAN-D4": 11.06, "B2GP-PLYP-D3(BJ)": 10.48, "CCSD(T)": 10.73}, {"member": "e⁻ + RuS2 → RuS⁺ + S + 2 e⁻", "note": "ωB97M-V is 0.39 eV from CCSD(T) for this value, so the main value is unsure. CCSD(T) is unsure, since its triples move it by 1.04 eV for this value. Its own record has more doubts.", "ωB97M-V": 11.74, "PBE0-D3(BJ)": 11.85, "r²SCAN-D4": 12.36, "B2GP-PLYP-D3(BJ)": 12.37, "CCSD(T)": 12.13}, {"member": "e⁻ + OsS2 → OsS⁺ + S + 2 e⁻", "note": "CCSD(T) is unsure, since its triples move it by 0.85 eV for this value. The quartet of OsS⁺ lies too close to its sextet to be sure of its spin.", "ωB97M-V": 13.12, "PBE0-D3(BJ)": 13.12, "r²SCAN-D4": 13.53, "B2GP-PLYP-D3(BJ)": 13.52, "CCSD(T)": 13.22}, {"member": "e⁻ + CoS2 → CoS⁺ + S + 2 e⁻", "note": "The methods disagree on the spin of CoS2: the doublet is lower in ωB97M-V, by up to 0.06 eV. The relaxed CoS2 is taken as the sextet in every method. The methods disagree on the spin of CoS2: the quartet is lower in r²SCAN-D4, by up to 0.08 eV. The relaxed CoS2 is taken as the sextet in every method.", "ωB97M-V": 10.92, "PBE0-D3(BJ)": 11.01, "r²SCAN-D4": 11.21, "B2GP-PLYP-D3(BJ)": 10.39, "CCSD(T)": 10.84}, {"member": "e⁻ + RhS2 → RhS⁺ + S + 2 e⁻", "note": "ωB97M-V is 0.42 eV from CCSD(T) for this value, so the main value is unsure. CCSD(T) is unsure, since its triples move it by 0.82 eV for this value. Its own record has more doubts.", "ωB97M-V": 11.15, "PBE0-D3(BJ)": 11.47, "r²SCAN-D4": 11.96, "B2GP-PLYP-D3(BJ)": 11.94, "CCSD(T)": 11.57}, {"member": "e⁻ + IrS2 → IrS⁺ + S + 2 e⁻", "note": "CCSD(T) is unsure, since its triples move it by 0.81 eV for this value. In ωB97M-V, IrS2 is a mixture of spins (⟨S²⟩ is 1.13, against 0.75 for a pure doublet), and no energy is corrected for that.", "ωB97M-V": 12.6, "PBE0-D3(BJ)": 12.83, "r²SCAN-D4": 13.28, "B2GP-PLYP-D3(BJ)": 13.05, "CCSD(T)": 12.92}, {"member": "e⁻ + PtS2 → PtS⁺ + S + 2 e⁻", "note": "ωB97M-V is 0.51 eV from CCSD(T) for this value, so the main value is unsure. CCSD(T) is unsure, since its triples move it by 0.69 eV for this value. Its own record has more doubts.", "ωB97M-V": 12.28, "PBE0-D3(BJ)": 12.67, "r²SCAN-D4": 13.27, "B2GP-PLYP-D3(BJ)": 12.71, "CCSD(T)": 12.79}, {"member": "e⁻ + CS2 → CS⁺ + S + 2 e⁻", "note": "In the reference determinant of B2GP-PLYP-D3(BJ), CS⁺ is a mixture of spins (⟨S²⟩ is 0.97, against 0.75 for a pure doublet), which makes B2GP-PLYP-D3(BJ) less sure.", "ωB97M-V": 16.05, "PBE0-D3(BJ)": 16.22, "r²SCAN-D4": 16.24, "B2GP-PLYP-D3(BJ)": 16.11, "CCSD(T)": 15.78}, {"member": "e⁻ + SiS2 → SiS⁺ + S + 2 e⁻", "ωB97M-V": 13.59, "PBE0-D3(BJ)": 13.84, "r²SCAN-D4": 14.08, "B2GP-PLYP-D3(BJ)": 13.69, "CCSD(T)": 13.71}, {"member": "e⁻ + GeS2 → GeS⁺ + S + 2 e⁻", "ωB97M-V": 12.47, "PBE0-D3(BJ)": 12.66, "r²SCAN-D4": 12.88, "B2GP-PLYP-D3(BJ)": 12.61, "CCSD(T)": 12.65}, {"member": "e⁻ + SnS2 → SnS⁺ + S + 2 e⁻", "ωB97M-V": 11.43, "PBE0-D3(BJ)": 11.54, "r²SCAN-D4": 11.7, "B2GP-PLYP-D3(BJ)": 11.46, "CCSD(T)": 11.53}, {"member": "e⁻ + PbS2 → PbS⁺ + S + 2 e⁻", "ωB97M-V": 10.52, "PBE0-D3(BJ)": 10.6, "r²SCAN-D4": 10.71, "B2GP-PLYP-D3(BJ)": 10.53, "CCSD(T)": 10.57}, {"member": "e⁻ + PS2 → PS⁺ + S + 2 e⁻", "ωB97M-V": 10.97, "PBE0-D3(BJ)": 11.46, "r²SCAN-D4": 11.63, "B2GP-PLYP-D3(BJ)": 11.04, "CCSD(T)": 10.96}, {"member": "e⁻ + AsS2 → AsS⁺ + S + 2 e⁻", "ωB97M-V": 10.36, "PBE0-D3(BJ)": 10.76, "r²SCAN-D4": 10.93, "B2GP-PLYP-D3(BJ)": 10.4, "CCSD(T)": 10.33}, {"member": "e⁻ + SbS2 → SbS⁺ + S + 2 e⁻", "ωB97M-V": 10.08, "PBE0-D3(BJ)": 10.37, "r²SCAN-D4": 10.53, "B2GP-PLYP-D3(BJ)": 10.03, "CCSD(T)": 9.99}, {"member": "e⁻ + SeS2 → SeS⁺ + S + 2 e⁻", "note": "In ωB97M-V, SeS2 is a mixture of spins (⟨S²⟩ is 0.23, against 0.00 for a pure singlet), and no energy is corrected for that.", "ωB97M-V": 11.38, "PBE0-D3(BJ)": 11.66, "r²SCAN-D4": 11.8, "B2GP-PLYP-D3(BJ)": 11.14, "CCSD(T)": 11.36}, {"member": "e⁻ + TeS2 → TeS⁺ + S + 2 e⁻", "note": "In the reference determinant of CCSD(T), TeS2 is a mixture of spins (⟨S²⟩ is 0.41, against 0.00 for a pure singlet), which makes CCSD(T) less sure.", "ωB97M-V": 11.11, "PBE0-D3(BJ)": 11.34, "r²SCAN-D4": 11.47, "B2GP-PLYP-D3(BJ)": 11.13, "CCSD(T)": 11.08}], "agreement": {"margin": 0.05, "all methods": {"on_each_member's_sign": {"agree": 27, "disagree": 0}, "on_each_pair's_order": {"agree": 305, "disagree": 26, "too_close_to_tell": 20}}, "PBE0-D3(BJ) against ωB97M-V": {"on_each_member's_sign": {"agree": 27, "disagree": 0}, "on_each_pair's_order": {"agree": 327, "disagree": 4, "too_close_to_tell": 20}, "mean_difference": 0.171, "mean_absolute_difference_as_percent_of_the_mean_size": 1.5, "mean_absolute_difference_in_changes_between_members_as_percent_of_their_mean_size": 11.9}, "r²SCAN-D4 against ωB97M-V": {"on_each_member's_sign": {"agree": 27, "disagree": 0}, "on_each_pair's_order": {"agree": 317, "disagree": 18, "too_close_to_tell": 16}, "mean_difference": 0.448, "mean_absolute_difference_as_percent_of_the_mean_size": 3.8, "mean_absolute_difference_in_changes_between_members_as_percent_of_their_mean_size": 20.1}, "B2GP-PLYP-D3(BJ) against ωB97M-V": {"on_each_member's_sign": {"agree": 27, "disagree": 0}, "on_each_pair's_order": {"agree": 321, "disagree": 15, "too_close_to_tell": 15}, "mean_difference": 0.128, "mean_absolute_difference_as_percent_of_the_mean_size": 2.4, "mean_absolute_difference_in_changes_between_members_as_percent_of_their_mean_size": 29.3}, "CCSD(T) against ωB97M-V": {"on_each_member's_sign": {"agree": 27, "disagree": 0}, "on_each_pair's_order": {"agree": 321, "disagree": 16, "too_close_to_tell": 14}, "mean_difference": 0.097, "mean_absolute_difference_as_percent_of_the_mean_size": 1.5, "mean_absolute_difference_in_changes_between_members_as_percent_of_their_mean_size": 19.4}}}, {"quantity": "the threshold at 0 K of dissociative attachment, with the electron on what remains, in eV", "methods_and_checks": ["A threshold is the least energy that an electron has to bring for the parts at rest, with no barrier or resonance calculated, and a negative one means that the step gives out energy. Single points in PySCF, in a triple-zeta basis with diffuse functions (quadruple zeta for CCSD(T)), on ωB97X-D3(BJ) structures, with a shared spin–orbit shift and, unless the value is vertical, zero-point energy. A member may never have been made. Each ion has the lowest form that any start reached. Other isomers weren't searched for, and may lie lower. Thresholds of attachment aren't checked against measurements."], "members": [{"member": "e⁻ + ZrS2 → ZrS⁻ + S", "note": "In the reference determinant of B2GP-PLYP-D3(BJ), ZrS⁻ is a mixture of spins (⟨S²⟩ is 1.06, against 0.75 for a pure doublet), which makes B2GP-PLYP-D3(BJ) less sure.", "ωB97M-V": 3.61, "PBE0-D3(BJ)": 3.77, "r²SCAN-D4": 3.9, "B2GP-PLYP-D3(BJ)": 3.88, "CCSD(T)": 3.56}, {"member": "e⁻ + HfS2 → HfS⁻ + S", "note": "In the reference determinant of B2GP-PLYP-D3(BJ), HfS⁻ is a mixture of spins (⟨S²⟩ is 0.92, against 0.75 for a pure doublet), which makes B2GP-PLYP-D3(BJ) less sure.", "ωB97M-V": 3.3, "PBE0-D3(BJ)": 3.47, "r²SCAN-D4": 3.57, "B2GP-PLYP-D3(BJ)": 3.58, "CCSD(T)": 3.24}, {"member": "e⁻ + VS2 → VS⁻ + S", "note": "The methods disagree on the spin of VS⁻: the quintet is lower in PBE0-D3(BJ) and r²SCAN-D4, by up to 0.09 eV. The relaxed VS⁻ is taken as the triplet in every method. ωB97M-V is 0.61 eV from CCSD(T) for this value, so the main value is unsure. Its own record has more doubts.", "ωB97M-V": 2.45, "PBE0-D3(BJ)": 2.65, "r²SCAN-D4": 3.18, "B2GP-PLYP-D3(BJ)": 3.0, "CCSD(T)": 3.06}, {"member": "e⁻ + NbS2 → NbS⁻ + S", "note": "The methods disagree on the spin of NbS⁻: the quintet is lower in r²SCAN-D4, by up to 0.02 eV. The relaxed NbS⁻ is taken as the triplet in every method. In ωB97M-V, NbS⁻ is a mixture of spins (⟨S²⟩ is 2.29, against 2.00 for a pure triplet), and no energy is corrected for that.", "ωB97M-V": 3.6, "PBE0-D3(BJ)": 3.81, "r²SCAN-D4": 4.04, "B2GP-PLYP-D3(BJ)": 4.12, "CCSD(T)": 3.73}, {"member": "e⁻ + TaS2 → TaS⁻ + S", "note": "In ωB97M-V, TaS⁻ is a mixture of spins (⟨S²⟩ is 2.17, against 2.00 for a pure triplet), and no energy is corrected for that.", "ωB97M-V": 3.9, "PBE0-D3(BJ)": 4.14, "r²SCAN-D4": 4.35, "B2GP-PLYP-D3(BJ)": 4.42, "CCSD(T)": 3.94}, {"member": "e⁻ + CrS2 → CrS⁻ + S", "note": "In ωB97M-V, CrS2 is a mixture of spins (⟨S²⟩ is 2.83, against 2.00 for a pure triplet), and no energy is corrected for that. In B2GP-PLYP-D3(BJ), CrS2 slid away from the electronic state that it started in.", "ωB97M-V": 1.4, "PBE0-D3(BJ)": 1.55, "r²SCAN-D4": 2.03, "B2GP-PLYP-D3(BJ)": 1.07, "CCSD(T)": 1.66}, {"member": "e⁻ + MoS2 → MoS⁻ + S", "note": "CCSD(T) is unsure, since its triples move it by 0.80 eV for this value. In the reference determinant of B2GP-PLYP-D3(BJ), MoS2 is a mixture of spins (⟨S²⟩ is 2.17, against 2.00 for a pure triplet), which makes B2GP-PLYP-D3(BJ) less sure.", "ωB97M-V": 2.93, "PBE0-D3(BJ)": 2.98, "r²SCAN-D4": 3.17, "B2GP-PLYP-D3(BJ)": 3.48, "CCSD(T)": 3.2}, {"member": "e⁻ + WS2 → WS⁻ + S", "note": "The methods disagree on the spin of WS⁻: the sextet is lower in PBE0-D3(BJ) and r²SCAN-D4, by up to 0.14 eV. The relaxed WS⁻ is taken as the quartet in every method. The singlet of WS2 lies too close to its triplet to be sure of its spin. Its own record has more doubts.", "ωB97M-V": 3.4, "PBE0-D3(BJ)": 3.75, "r²SCAN-D4": 4.04, "B2GP-PLYP-D3(BJ)": 3.96, "CCSD(T)": 3.53}, {"member": "e⁻ + MnS2 → MnS⁻ + S", "note": "In ωB97M-V, MnS2 is a mixture of spins (⟨S²⟩ is 5.44, against 3.75 for a pure quartet), and no energy is corrected for that. The quintet of MnS⁻ lies too close to its septet to be sure of its spin.", "ωB97M-V": 1.19, "PBE0-D3(BJ)": 1.17, "r²SCAN-D4": 1.4, "B2GP-PLYP-D3(BJ)": 1.0, "CCSD(T)": 0.92}, {"member": "e⁻ + ReS2 → ReS⁻ + S", "ωB97M-V": 2.7, "PBE0-D3(BJ)": 3.12, "r²SCAN-D4": 3.49, "B2GP-PLYP-D3(BJ)": 3.24, "CCSD(T)": 2.92}, {"member": "e⁻ + FeS2 → FeS⁻ + S", "note": "The methods disagree on the spin of FeS2: in CCSD(T) the quintet, at the anion's structure, is 0.09 eV below the relaxed triplet that is given, in electronic energy. The methods disagree on the spin of FeS2: the quintet is lower in PBE0-D3(BJ) and r²SCAN-D4, by up to 0.22 eV. The relaxed FeS2 is taken as the triplet in every method. The methods disagree on the spin of FeS⁻: the quartet is lower in ωB97M-V, by up to 0.07 eV. The relaxed FeS⁻ is taken as the sextet in every method. Its own record has more doubts.", "ωB97M-V": 1.16, "PBE0-D3(BJ)": 1.09, "r²SCAN-D4": 1.27, "B2GP-PLYP-D3(BJ)": 0.96, "CCSD(T)": 0.92}, {"member": "e⁻ + RuS2 → RuS⁻ + S", "note": "ωB97M-V is 0.38 eV from CCSD(T) for this value, so the main value is unsure. CCSD(T) is unsure, since its triples move it by 0.71 eV for this value. Its own record has more doubts.", "ωB97M-V": 1.75, "PBE0-D3(BJ)": 2.03, "r²SCAN-D4": 2.4, "B2GP-PLYP-D3(BJ)": 2.47, "CCSD(T)": 2.13}, {"member": "e⁻ + OsS2 → OsS⁻ + S", "ωB97M-V": 2.45, "PBE0-D3(BJ)": 2.68, "r²SCAN-D4": 2.95, "B2GP-PLYP-D3(BJ)": 2.98, "CCSD(T)": 2.62}, {"member": "e⁻ + CoS2 → CoS⁻ + S", "note": "The methods disagree on the spin of CoS2: the doublet is lower in ωB97M-V, by up to 0.06 eV. The relaxed CoS2 is taken as the sextet in every method. The methods disagree on the spin of CoS2: the quartet is lower in r²SCAN-D4, by up to 0.08 eV. The relaxed CoS2 is taken as the sextet in every method. Its own record has more doubts.", "ωB97M-V": 0.93, "PBE0-D3(BJ)": 1.04, "r²SCAN-D4": 1.21, "B2GP-PLYP-D3(BJ)": 0.82, "CCSD(T)": 0.81}, {"member": "e⁻ + RhS2 → RhS⁻ + S", "note": "The doublet of RhS2 lies too close to its quartet to be sure of its spin. One start of RhS2 rearranged or fell apart, and ended 0.3 eV lower in the search's def2-SVP. The values are for the intact form.", "ωB97M-V": 1.25, "PBE0-D3(BJ)": 1.56, "r²SCAN-D4": 1.91, "B2GP-PLYP-D3(BJ)": 1.97, "CCSD(T)": 1.42}, {"member": "e⁻ + IrS2 → IrS⁻ + S", "note": "In ωB97M-V, IrS2 is a mixture of spins (⟨S²⟩ is 1.13, against 0.75 for a pure doublet), and no energy is corrected for that.", "ωB97M-V": 1.94, "PBE0-D3(BJ)": 2.16, "r²SCAN-D4": 2.44, "B2GP-PLYP-D3(BJ)": 2.33, "CCSD(T)": 2.01}, {"member": "e⁻ + PtS2 → PtS⁻ + S", "note": "In ωB97M-V, PtS2 is a mixture of spins (⟨S²⟩ is 0.90, against 0.00 for a pure singlet), and no energy is corrected for that.", "ωB97M-V": 1.12, "PBE0-D3(BJ)": 1.38, "r²SCAN-D4": 1.74, "B2GP-PLYP-D3(BJ)": 1.18, "CCSD(T)": 1.27}, {"member": "e⁻ + CS2 → CS⁻ + S", "ωB97M-V": 4.52, "PBE0-D3(BJ)": 4.65, "r²SCAN-D4": 4.76, "B2GP-PLYP-D3(BJ)": 4.62, "CCSD(T)": 4.41}, {"member": "e⁻ + SiS2 → SiS⁻ + S", "ωB97M-V": 2.98, "PBE0-D3(BJ)": 2.91, "r²SCAN-D4": 3.02, "B2GP-PLYP-D3(BJ)": 2.93, "CCSD(T)": 2.83}, {"member": "e⁻ + GeS2 → GeS⁻ + S", "ωB97M-V": 2.03, "PBE0-D3(BJ)": 2.08, "r²SCAN-D4": 2.14, "B2GP-PLYP-D3(BJ)": 2.1, "CCSD(T)": 2.02}, {"member": "e⁻ + SnS2 → SnS⁻ + S", "ωB97M-V": 1.39, "PBE0-D3(BJ)": 1.44, "r²SCAN-D4": 1.46, "B2GP-PLYP-D3(BJ)": 1.41, "CCSD(T)": 1.36}, {"member": "e⁻ + PbS2 → PbS⁻ + S", "ωB97M-V": 0.69, "PBE0-D3(BJ)": 0.73, "B2GP-PLYP-D3(BJ)": 0.68, "CCSD(T)": 0.63}, {"member": "e⁻ + PS2 → PS⁻ + S", "ωB97M-V": 1.65, "PBE0-D3(BJ)": 1.7, "r²SCAN-D4": 1.82, "B2GP-PLYP-D3(BJ)": 1.64, "CCSD(T)": 1.57}, {"member": "e⁻ + AsS2 → AsS⁻ + S", "ωB97M-V": 0.9, "PBE0-D3(BJ)": 1.05, "r²SCAN-D4": 1.17, "B2GP-PLYP-D3(BJ)": 1.01, "CCSD(T)": 0.93}, {"member": "e⁻ + SbS2 → SbS⁻ + S", "ωB97M-V": 0.58, "PBE0-D3(BJ)": 0.76, "r²SCAN-D4": 0.86, "B2GP-PLYP-D3(BJ)": 0.73, "CCSD(T)": 0.64}, {"member": "e⁻ + SeS2 → SeS⁻ + S", "note": "In ωB97M-V, SeS2 is a mixture of spins (⟨S²⟩ is 0.23, against 0.00 for a pure singlet), and no energy is corrected for that.", "ωB97M-V": 0.44, "PBE0-D3(BJ)": 0.64, "r²SCAN-D4": 0.81, "B2GP-PLYP-D3(BJ)": 0.32, "CCSD(T)": 0.5}, {"member": "e⁻ + TeS2 → TeS⁻ + S", "note": "In the reference determinant of CCSD(T), TeS2 is a mixture of spins (⟨S²⟩ is 0.41, against 0.00 for a pure singlet), which makes CCSD(T) less sure.", "ωB97M-V": 0.38, "PBE0-D3(BJ)": 0.6, "r²SCAN-D4": 0.76, "B2GP-PLYP-D3(BJ)": 0.61, "CCSD(T)": 0.51}]}]}